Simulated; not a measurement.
{"formula": "Rb4ThMo4O16", "space_group": "C2/c", "property": "refractive index and optical absorption", "method": {"name": "r²SCAN by independent particles, moved to HSE06's gap, without excitons, local fields, phonons or spin–orbit coupling", "program": "dft", "known_error": "In our tests on 54 crystals with direct gaps over 1.2 eV, it missed the refractive index measured below the gap by 3% on average, while Abbe numbers were about a quarter too high, and absorption near the edge was often only half the measured."}, "notes": ["The onsets share the error of HSE06's gap. In our tests on 35 oxides of early transition metals to which it gave over 4 eV, HSE06's gap was always wider than the measured one, mostly an edge of absorption, by 1.0 eV on average.", "Coordinates of k are in the reciprocal axes of the conventional cell.", "The remaining notes are on the crystal's structure and ground state.", "In a wide-gap oxide of Ti, V, Nb, Ta, Mo or W, the gap in r²SCAN is typically 0 to 15% below the measured edge of absorption, by our tests."], "structure": {"cell": {"a": 26.921, "b": 6.39, "c": 11.408, "beta": 114.05}, "sites": [["Rb", "8f", 0.1106, 0.2483, 0.2058], ["Rb", "8f", 0.2253, 0.2523, 0.6494], ["Th", "4e", 0, 0.7475, 0.25], ["Mo", "8f", 0.0509, 0.2453, 0.474], ["Mo", "8f", 0.1637, 0.2176, 0.9182], ["O", "8f", 0.0027, 0.0535, 0.381], ["O", "8f", 0.0318, 0.362, 0.5919], ["O", "8f", 0.0554, 0.4408, 0.3678], ["O", "8f", 0.0911, 0.1583, 0.8393], ["O", "8f", 0.114, 0.1328, 0.5546], ["O", "8f", 0.1806, 0.4221, 0.8389], ["O", "8f", 0.1834, 0.2852, 0.0804], ["O", "8f", 0.1976, 0.01, 0.4051]], "relaxed_in": "r²SCAN", "starting_structure": "a measured one from the Crystallography Open Database"}, "values": {"refractive_index_at_long_wavelengths": 1.86, "electronic_permittivity": 3.47, "refractive_index_at_589_nm": 1.9, "refractive_index_at_589_nm_by_polarisation": {"along a": 1.89, "along b": 1.9, "perpendicular to the ab plane": 1.91}, "birefringence_at_long_wavelengths": 0.015, "birefringence_at_589_nm": 0.016, "abbe_number": 32, "onset_of_direct_absorption_at_1_per_μm_eV": 5.27, "onset_above_band_gap_eV": 0.12, "onset_of_direct_absorption_at_10_per_μm_eV": 5.66, "direct_absorption_at_589_nm_per_μm": 0, "efficiency_of_an_ideal_solar_cell_0.5_μm_thick_by_direct_absorption_percent": 0.0}, "ground_state": {"method": "r²SCAN", "program": "dft", "energy_above_hull_meV_per_atom": 0, "magnetic_order": "none"}, "notes_on_the_results": {"notes": ["Every transition is moved up by 1.07 eV, which makes the least direct gap 5.15 eV, as in HSE06. That is also its band gap.", "The transition across r²SCAN's least direct gap, at the zone-boundary point k = (1, 0, 0), is forbidden or nearly so: its Kane energy 2|p|²/m is under 0.01 eV. The first transition at that point whose mean Kane energy is 1 eV or more lies 0.86 eV higher.", "The polarisations' onsets lie close together: their spread, from where one reaches 1 per μm to where all do, is 0.06 eV.", "Up to 12 eV, the mean ε₂, smoothed by 0.1 eV, has peaks of 7.9 at 6.3 eV and 5.2 at 9.1 eV."]}, "run_times": {"this_property": ["HSE06 single point with band energies (50 atoms, 9 k-points, bands at 7 k-points): 47 s on 32 vCPUs (AMD EPYC).", "r²SCAN single point with independent-particle optics (50 atoms, 24 k-points, 12-point k-mesh for the optics, 441 bands, k·p interpolation between the k-points): 75 s on 16 vCPUs (AMD EPYC).", "r²SCAN single point with independent-particle optics (50 atoms, 24 k-points, 1 k-point for the optics, 159 empty bands): 41 s on 16 vCPUs (AMD EPYC).", "Together these used 56 vCPU-minutes."]}}